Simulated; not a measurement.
{"formula": "LaRuZn2", "space_group": "C2/c", "property": "electric field gradients and quadrupole couplings", "method": {"name": "r²SCAN", "program": "dft", "known_error": "In our tests on 74 crystals, 83 quadrupole couplings of various elements lay typically 10% from the measured ones, and within 25% four times in five, though small ones can be far off."}, "notes": ["The gradients are for atoms at rest. Vzz is the tensor's principal value of largest size. A coupling is the size of eQVzz/h, for the isotope's tabulated quadrupole moment Q (Stone, IAEA, INDC(NDS)-0833, 2021)."], "caution": "Some of these results are doubtful; see the notes after them.", "values": {"sites": {"La": {"Vzz_1e21_V_per_m2": 24.4, "asymmetry": 0.44, "Vzz_axis": "at 20° to its shortest bond (to Ru)", "isotope": "139La", "quadrupole_coupling_size_MHz": 122, "highest_NQR_line_MHz": 25.6}, "Ru": {"Vzz_1e21_V_per_m2": 18.5, "asymmetry": 0.36, "isotope": "101Ru", "quadrupole_coupling_size_MHz": 206, "highest_NQR_line_MHz": 60.4}, "Zn": {"Vzz_1e21_V_per_m2": 5.34, "asymmetry": 0.77, "isotope": "67Zn", "quadrupole_coupling_size_MHz": 15.8, "highest_NQR_line_MHz": 4.33}}}, "structure": {"cell": {"a": 6.112, "b": 11.452, "c": 4.928, "beta": 114.64}, "sites": [["La", "4e", 0, 0.1354, 0.25], ["Ru", "4e", 0, 0.7893, 0.25], ["Zn", "8f", 0.1051, 0.4038, 0.0471]], "relaxed_in": "r²SCAN", "starting_structure": "a calculated one from the Open Quantum Materials Database"}, "ground_state": {"method": "r²SCAN", "program": "dft", "energy_above_hull_meV_per_atom": 28, "magnetic_order": "none"}, "notes_on_the_results": {"notes": ["At Ru and Zn, a coarser mesh of k-points may change the gradient by up to a quarter, or by 0.04 × 10²¹ V/m² where it is small.", "The remaining notes are on the crystal's structure and ground state.", "The crystal lies 28 meV per atom above another structure of this formula, one built by analogy with a form of Ca₂LaRu, in space group Pnma."]}, "run_times": {"this_property": ["r²SCAN single point with electric field gradients, 2 runs (8 atoms): 24 s (2,688 k-points) and 38 s (1,224 k-points) on 16 vCPUs."]}}